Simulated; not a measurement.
{"material": "amorphous SiO₂/largely crystalline HfO₂ with an oxide layer of Be, at 10.9×10¹⁴ cations/cm²", "family": "thinner and thicker dipole layers between amorphous silica and largely crystalline hafnia", "design": {"dopant": "Be", "codopant": null, "share": 50, "cations": 12}, "added_cations_1e14_per_cm2": {"Be": 10.88}, "method": "Learned potentials made this structure. NEP89 quenched the two films, and PET-MAD relaxed them, and then, with every mass set to 25 u, melted the middle of the stack at 5000 K, held it at 3200 K for 4.5 ps, cooled it to 1400 K in 9 ps and then to 100 K, and relaxed it. r²SCAN at 500 eV (PAW, Γ point, dipole correction) then relaxed it for up to 12 steps, towards 0.12 eV/Å. Atoms tagged 0 stayed where the potentials put them, and those tagged 2 moved as one body. The undoped stacks' and crystalline oxides' values were calculated beforehand in the DFT code, with the same PAW files. A threshold shift is the vacuum step of a blank, which is the same stack with a layer of HfO₂, less this stack's. The blank's layer has as many cations as this one. What HSE06 adds to the blank is taken from a blank with eight. No cell was tested for whether bonds still join the silica to the hafnia.", "check_against_measurements": "At this dose the method failed its check. With La, Al and Y, mean shifts from the blank were 0.37 V off, where predicting no shift gives 0.29, though the three came out in the measured order. From the stack with no layer, which wasn't the check's zero, they were 0.20 V off. The measured values were interpolated or scaled from other doses, and the other elements and quantities are unchecked at this one. No measured shift was compared for Be.", "limits": "There is no silicon channel, gate metal or fixed charge, and the layer was put at the interface by hand. The potentials have no explicit long-range electrostatics. PET-MAD's energies favour large dipoles more than r²SCAN's do, so it probably exaggerates differences between layers. The slab's free faces can set its gap. The melt's height is fixed by an assumed volume for each oxide, which the added thickness mostly repeats.", "note": "This is one small glass. Its step scatters from glass to glass by 0.6 to 1.2 V, depending on the layer, so only the mean of many is a prediction. A state's shares are as the DFT code divides it among the atoms, and another division would give other shares.", "zero_of_the_shifts": "The blank only adds HfO₂ to HfO₂, which should shift nothing, yet its vacuum step lies 0.41 ± 0.05 V from that of the stack with no layer, for an unknown cause. So the zero of these shifts is unsure by about that much, and those from the blank were mostly more negative than the measured ones. This layer's mean shift is negative from the blank and positive from the stack with no layer, so the calculation doesn't show which way it moves a threshold.", "threshold_shift_of_all_cells_V": {"mean": -0.054, "standard_error": 0.084, "cells": 128, "mean_from_the_stack_with_no_layer": 0.356}, "r2SCAN": {"vacuum_step_hafnia_less_silica_eV": -1.406, "slab_gap_eV": 4.568, "highest_filled_state_shares": {"O": 0.95, "Si": 0.0, "Hf": 0.05, "Be": 0.0}, "lowest_empty_state_shares": {"O": 0.4, "Si": 0.0, "Hf": 0.6, "Be": 0.0}, "threshold_shift_V": 0.349, "largest_force_left_eV_per_angstrom": 0.161, "dopants": {"Be": {"effective_coordination_number": 3.09, "oxygen_bond_angstrom": 1.578, "share_of_its_oxygens_on_Si": 0.36, "share_of_its_oxygens_on_Hf": 0.56}}, "Si_O_Si_bridges": 42, "oxygens_on_one_Si": 12, "O_O_bonds": 0}, "structure_from_the_learned_potentials": {"cell_angstrom": [10.5, 10.5, 28.0], "elements": "O Si O O Si O O O Si O O O Si Si O O Si O O Si Si Si O O O O O O O Si Si O O Si O Si Si O Si O O O O O O O Si O O Si O Si O Si O Si O O O Si O O O Si O O Si Si O O O O O O Hf O O Hf O Hf O Hf O O Hf O O O O O O Hf O O Hf Hf O O Hf O Hf O O O O O O Hf Hf Hf O Hf O Hf Hf O Hf O O O O Hf O O O Hf Hf O O Hf O O O Hf O O Hf O O O Hf O O O Be Be Be Be Be O O O O Be Be O Be Be O O Be O O Be O O Be O", "tags": "111010011110011110000000011011011100110100001000111110100110100100001011222122221211212122112121111122112111112221121122112212211222121112221221111111111111111111111111", "positions_angstrom": [[8.621, 8.854, 12.931], [9.973, 9.478, 12.283], [5.994, 6.184, 9.248], [5.727, 4.44, 7.416], [7.395, 8.037, 12.233], [9.86, 3.636, 6.017], [4.069, 10.345, 7.755], [7.552, 8.034, 10.607], [0.471, 1.79, 12.945], [6.799, 3.78, 9.733], [9.456, 4.461, 14.493], [3.89, 1.062, 5.413], [5.192, 7.603, 6.201], [7.023, 2.608, 13.007], [0.973, 4.772, 10.119], [3.279, 5.66, 9.136], [1.689, 5.997, 9.326], [2.062, 2.992, 5.765], [9.553, 6.292, 6.175], [6.739, 4.906, 8.574], [4.602, 10.347, 6.21], [10.162, 10.208, 6.642], [0.714, 2.523, 7.953], [4.682, 3.587, 5.328], [3.867, 2.398, 7.671], [3.239, 6.444, 15.162], [8.024, 2.054, 14.216], [0.279, 1.008, 5.845], [8.746, 1.989, 9.371], [8.591, 8.696, 9.54], [3.622, 2.554, 6.052], [1.599, 7.329, 10.25], [1.996, 1.374, 12.436], [0.349, 5.215, 14.196], [6.201, 0.14, 6.378], [4.479, 6.776, 9.044], [2.789, 8.121, 11.02], [0.802, 1.285, 10.202], [4.22, 1.172, 8.697], [3.396, 1.305, 10.056], [7.399, 4.626, 5.44], [4.439, 8.884, 5.503], [8.222, 4.952, 7.888], [5.248, 6.187, 5.406], [5.86, 1.405, 9.199], [1.017, 6.368, 7.882], [5.783, 4.693, 5.824], [9.318, 7.638, 8.51], [9.009, 4.925, 11.0], [0.004, 4.602, 11.427], [2.369, 9.682, 10.999], [2.149, 0.767, 10.93], [9.973, 0.582, 12.557], [8.778, 4.847, 6.341], [0.737, 8.886, 13.137], [7.301, 9.563, 6.88], [8.658, 9.953, 6.101], [0.525, 5.599, 12.622], [7.579, 6.468, 12.704], [10.303, 7.266, 7.266], [7.148, 1.954, 11.531], [10.142, 0.188, 8.197], [4.367, 7.405, 7.571], [7.153, 2.196, 9.891], [7.586, 9.566, 8.483], [0.325, 8.695, 6.612], [10.347, 1.604, 8.964], [0.586, 2.57, 6.337], [9.718, 9.305, 10.62], [6.732, 8.081, 6.478], [6.017, 8.63, 12.738], [4.168, 7.898, 10.169], [8.636, 9.515, 20.657], [5.136, 6.792, 20.856], [1.637, 8.267, 22.242], [6.785, 0.232, 18.873], [3.378, 1.871, 22.666], [10.383, 0.43, 21.136], [5.13, 4.263, 20.66], [10.383, 5.679, 21.143], [6.67, 10.083, 14.969], [5.139, 8.266, 22.247], [1.709, 4.302, 14.577], [10.416, 5.414, 18.968], [6.884, 0.428, 21.143], [3.342, 2.909, 18.676], [6.882, 1.868, 22.671], [7.081, 2.92, 18.806], [10.386, 9.562, 22.609], [1.634, 6.792, 20.854], [10.297, 0.153, 18.981], [8.723, 4.089, 18.447], [1.633, 1.543, 20.85], [8.777, 0.1, 16.797], [8.63, 3.015, 22.247], [1.644, 9.316, 18.484], [1.577, 0.225, 17.071], [4.438, 4.221, 14.562], [10.359, 1.446, 17.334], [4.565, 10.274, 16.917], [1.631, 3.014, 22.243], [6.89, 9.562, 22.619], [0.448, 6.64, 15.009], [10.362, 2.834, 18.849], [3.386, 7.122, 22.666], [5.325, 2.202, 17.364], [1.492, 2.727, 16.89], [5.188, 3.927, 18.581], [2.249, 8.017, 14.232], [3.357, 6.636, 17.319], [10.383, 1.868, 22.667], [3.384, 5.679, 21.141], [8.635, 6.793, 20.855], [3.35, 1.437, 17.216], [1.605, 4.006, 18.584], [8.633, 1.545, 20.854], [0.048, 6.654, 17.106], [8.121, 8.256, 16.573], [3.388, 9.565, 22.618], [10.388, 7.12, 22.67], [10.286, 8.182, 18.41], [8.558, 9.348, 18.451], [5.142, 9.513, 20.661], [5.134, 1.541, 20.857], [6.859, 5.419, 18.893], [8.637, 8.266, 22.244], [6.884, 5.678, 21.144], [8.732, 5.7, 17.102], [3.431, 5.401, 19.011], [3.384, 0.429, 21.14], [6.874, 4.311, 22.621], [1.64, 9.514, 20.656], [1.808, 8.019, 16.795], [5.13, 3.016, 22.246], [3.354, 0.165, 19.043], [9.072, 2.914, 16.65], [5.076, 9.25, 18.599], [8.625, 4.265, 20.663], [6.888, 7.118, 22.672], [1.631, 4.263, 20.66], [6.904, 6.677, 17.195], [10.376, 4.31, 22.617], [3.379, 4.314, 22.618], [5.038, 5.237, 16.996], [3.107, 4.991, 14.675], [4.417, 2.675, 14.502], [5.537, 9.286, 13.966], [4.604, 9.105, 15.983], [7.84, 5.172, 11.855], [3.369, 8.108, 18.78], [6.86, 8.152, 18.74], [5.7, 1.961, 13.828], [6.666, 5.811, 15.233], [9.22, 2.994, 15.045], [7.361, 5.496, 13.93], [1.662, 5.436, 17.162], [7.901, 9.623, 15.858], [6.511, 1.629, 18.209], [0.375, 2.082, 14.568], [7.11, 4.212, 12.926], [1.734, 2.78, 15.259], [3.229, 2.05, 15.242], [5.096, 7.865, 16.849], [6.8, 1.067, 14.638], [2.985, 7.538, 12.508], [0.071, 3.117, 12.101], [5.345, 5.079, 15.446], [4.051, 9.086, 14.571]]}, "structure_after_r2SCAN": {"cell_angstrom": [10.5, 10.5, 28.0], "elements": "O Si O O Si O O O Si O O O Si Si O O Si O O Si Si Si O O O O O O O Si Si O O Si O Si Si O Si O O O O O O O Si O O Si O Si O Si O Si O O O Si O O O Si O O Si Si O O O O O O Hf O O Hf O Hf O Hf O O Hf O O O O O O Hf O O Hf Hf O O Hf O Hf O O O O O O Hf Hf Hf O Hf O Hf Hf O Hf O O O O Hf O O O Hf Hf O O Hf O O O Hf O O Hf O O O Hf O O O Be Be Be Be Be O O O O Be Be O Be Be O O Be O O Be O O Be O", "tags": "111010011110011110000000011011011100110100001000111110100110100100001011222122221211212122112121111122112111112221121122112212211222121112221221111111111111111111111111", "positions_angstrom": [[8.468, 9.001, 12.874], [9.808, 9.625, 12.197], [5.989, 6.172, 9.265], [5.727, 4.44, 7.416], [7.356, 8.024, 12.167], [9.86, 3.636, 6.017], [4.069, 10.345, 7.755], [7.533, 8.016, 10.551], [0.301, 1.911, 12.782], [6.738, 3.732, 9.676], [9.124, 4.682, 14.186], [3.89, 1.062, 5.413], [5.192, 7.603, 6.201], [6.828, 2.703, 12.796], [0.936, 4.793, 10.016], [3.285, 5.659, 9.148], [1.7, 6.023, 9.296], [2.062, 2.992, 5.765], [9.553, 6.292, 6.175], [6.739, 4.906, 8.574], [4.602, 10.347, 6.21], [10.162, 10.208, 6.642], [0.714, 2.523, 7.953], [4.682, 3.587, 5.328], [3.867, 2.398, 7.671], [3.021, 6.625, 14.885], [7.775, 2.192, 14.06], [0.279, 1.008, 5.845], [8.739, 1.989, 9.331], [8.568, 8.694, 9.506], [3.622, 2.554, 6.052], [1.58, 7.394, 10.148], [1.855, 1.453, 12.402], [0.071, 5.437, 13.916], [6.201, 0.14, 6.378], [4.479, 6.776, 9.044], [2.757, 8.153, 10.962], [0.789, 1.266, 10.189], [4.22, 1.172, 8.697], [3.399, 1.355, 10.064], [7.399, 4.626, 5.44], [4.439, 8.884, 5.503], [8.222, 4.952, 7.888], [5.248, 6.187, 5.406], [5.857, 1.357, 9.126], [1.017, 6.368, 7.882], [5.783, 4.693, 5.824], [9.318, 7.638, 8.51], [8.853, 4.957, 10.722], [-0.162, 4.685, 11.202], [2.405, 9.731, 10.992], [2.143, 0.805, 10.925], [9.764, 0.732, 12.435], [8.778, 4.847, 6.341], [0.601, 9.109, 13.019], [7.301, 9.563, 6.88], [8.658, 9.953, 6.101], [0.239, 5.774, 12.349], [7.721, 6.497, 12.61], [10.303, 7.266, 7.266], [7.065, 1.892, 11.426], [10.142, 0.188, 8.197], [4.367, 7.405, 7.571], [7.133, 2.164, 9.804], [7.586, 9.566, 8.483], [0.325, 8.695, 6.612], [10.347, 1.604, 8.964], [0.586, 2.57, 6.337], [9.641, 9.382, 10.565], [6.732, 8.081, 6.478], [5.914, 8.494, 12.617], [4.157, 7.907, 10.156], [8.401, 9.806, 20.273], [4.902, 7.083, 20.472], [1.403, 8.558, 21.858], [6.563, 0.524, 18.483], [3.144, 2.162, 22.281], [10.149, 0.721, 20.751], [4.895, 4.554, 20.275], [10.149, 5.97, 20.758], [6.426, 10.219, 14.69], [4.904, 8.557, 21.862], [1.436, 4.536, 14.284], [10.176, 5.693, 18.615], [6.65, 0.719, 20.759], [3.131, 3.192, 18.313], [6.648, 2.159, 22.287], [6.834, 3.195, 18.462], [10.152, 9.853, 22.225], [1.4, 7.083, 20.47], [10.064, 0.447, 18.597], [8.499, 4.323, 18.111], [1.399, 1.834, 20.466], [8.598, 0.308, 16.382], [8.396, 3.306, 21.862], [1.458, 9.599, 18.098], [1.368, 0.503, 16.689], [4.207, 4.454, 14.169], [10.149, 1.705, 16.956], [4.365, 10.556, 16.573], [1.396, 3.305, 21.859], [6.655, 9.853, 22.235], [0.135, 6.838, 14.73], [10.142, 3.107, 18.496], [3.152, 7.413, 22.281], [5.118, 2.488, 16.959], [1.274, 3.015, 16.573], [4.958, 4.208, 18.204], [2.094, 8.282, 14.1], [3.159, 6.89, 16.965], [10.148, 2.158, 22.283], [3.15, 5.97, 20.756], [8.401, 7.084, 20.471], [3.145, 1.716, 16.875], [1.376, 4.288, 18.225], [8.399, 1.836, 20.469], [-0.223, 6.929, 16.788], [8.006, 8.431, 16.203], [3.154, 9.855, 22.233], [10.153, 7.411, 22.286], [10.113, 8.481, 18.057], [8.359, 9.616, 18.074], [4.907, 9.804, 20.276], [4.9, 1.832, 20.473], [6.602, 5.706, 18.514], [8.403, 8.557, 21.859], [6.649, 5.969, 20.76], [8.526, 5.912, 16.769], [3.227, 5.674, 18.642], [3.149, 0.72, 20.756], [6.64, 4.601, 22.236], [1.406, 9.804, 20.272], [1.641, 8.327, 16.357], [4.896, 3.307, 21.861], [3.12, 0.452, 18.664], [8.808, 3.147, 16.344], [4.892, 9.509, 18.228], [8.39, 4.556, 20.278], [6.654, 7.409, 22.287], [1.396, 4.554, 20.276], [6.702, 6.895, 16.806], [10.142, 4.601, 22.232], [3.145, 4.604, 22.233], [4.788, 5.488, 16.601], [2.87, 5.215, 14.306], [4.176, 2.91, 14.16], [5.378, 9.39, 13.653], [4.526, 9.418, 15.624], [7.746, 5.243, 11.665], [3.16, 8.392, 18.397], [6.674, 8.437, 18.355], [5.459, 2.124, 13.588], [6.56, 5.869, 14.942], [8.943, 3.162, 14.77], [7.556, 5.456, 13.827], [1.421, 5.754, 16.852], [7.769, 9.781, 15.457], [6.287, 1.916, 17.828], [0.12, 2.295, 14.383], [6.959, 4.287, 12.653], [1.509, 3.043, 14.976], [2.98, 2.323, 14.911], [4.929, 8.131, 16.472], [6.513, 1.231, 14.456], [2.813, 7.541, 12.437], [-0.069, 3.222, 11.915], [5.153, 5.288, 15.05], [3.896, 9.337, 14.244]]}, "run_times": ["melt and quench of 2 cells with the learned potential PET-MAD, 64 runs (168 atoms): 2,757 to 4,748 s each on 4 vCPUs (AMD EPYC, Intel Xeon).", "r²SCAN relaxation, 128 runs (168 atoms): 110 to 756 s each on 16 vCPUs (AMD EPYC, Intel Xeon).", "HSE06 single point, 4 runs (168 atoms): 396 to 638 s each on 16 vCPUs (AMD EPYC, Intel Xeon)."]}